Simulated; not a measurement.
{"material": "P-6m2 WN(10-10) on Fd-3m LuRh₂(110)", "family": "joints between two conductors", "design": {"substrate": "LuRh2", "film": "WN", "fit": 1}, "method": "One abrupt interface between two stoichiometric slabs in vacuum, at 0 K, with the film strained to the substrate. Indices are on the axes of each space group's standard setting. Each crystal was relaxed beforehand in r²SCAN+rVV10 in VASP. The learned potential PET-MAD ranked its faces and endings, and with D3 chose the arrangement, and but for magnetic metals and some other magnets set the film's thinning and inner displacements and each slab's far face, which DFT holds as they are. r²SCAN+rVV10 in our DFT code (PAW, 480 eV, dipole correction) relaxed up to 6 Å on each side of the interface, and the same atoms of each slab alone, for up to three pairs of endings. The values are those of the pair with the highest work of separation less the cost of its two cuts, which is the potential's less what the bare slabs gain in DFT.", "check_against_measurements": {"summary": "The works were compared with published values for 30 pairs. The 6 pairs of solid elements, whose values rest on estimated surface energies, were 0.27 J/m² off (root mean square), but the 24 of a metal on a carbide, nitride or boride, mostly measured as liquid drops and then raised by 28% (the median by which the solid metals' calculated surface energies exceed their liquids' measured surface tensions), were 1.3 J/m² too high on average, and their differences hardly beat predicting none (1.15 against 1.26 J/m²). The work functions of 41 faces, nearly all of elements, were 0.31 eV off, and 0.11 eV too low on average. Works between other compounds, and the distance, are unchecked. About a fifth of the library was added after this comparison: most of its magnets, ordered alloys and semimetals, every crystal of over 24 atoms, and those with Pr, Nd or a noble gas.", "properties": {"work of separation": {"bar": "missed, with an error in a change of 1.18 J/m², against a bar of 0.45 and 1.44 for predicting no change", "least_change_taken_as_resolved": "1.45 J/m²"}, "contact potential": {"bar": "missed, with an error in a change of 0.41 eV, against a bar of 0.30 and 0.82 for predicting no change", "least_change_taken_as_resolved": "0.45 eV"}}}, "known_limit": "Where our DFT code holds a lanthanide's 4f shell in the core, it uses pslibrary's PAW files with an added f projector. That projector was set by agreement with VASP, so a repeat in VASP isn't wholly independent.", "warnings": ["The 4f electrons of Lu are held in the core, as for a trivalent atom, by pslibrary's PAW files with an added f projector that was set by agreement with VASP.", "Nothing tests how far the two crystals would react in time, or whether this interface could be grown. Other faces, endings or oxygen contents can give very different values."], "substrate": {"formula": "LuRh2", "space_group": "Fd-3m", "lattice_lengths_A": [7.389, 7.389, 7.389], "face": "(110)", "cells_in_the_ending": 1, "outer_planes_before_relaxing": "Lu₂Rh₂, Rh₂ at 1.3 Å, Lu₂Rh₂ at 2.6 Å", "on_the_relaxed_bare_face": "each element's outermost atom lies at a depth of 0.0 Å for Lu and 0.0 Å for Rh", "bare_work_function_eV": 3.81}, "film": {"formula": "WN", "space_group": "P-6m2", "lattice_lengths_A": [2.845, 2.845, 2.888], "face": "(10-10)", "cells_in_the_ending": 1, "outer_planes_before_relaxing": "N, W at 0.8 Å, N at 2.5 Å", "on_the_relaxed_bare_face": "each element's outermost atom lies at a depth of 0.0 Å for N and 0.7 Å for W", "note": "The lattice lengths are the unstrained crystal's, and the bare levels the strained film's.", "bare_work_function_eV": 5.29}, "fit": "9 cells of WN(10-10) on 2 of LuRh₂(110), with [1-21-1] along [1-1-2], in 77.2 Å² and 150 atoms; the film is strained by +4.5% and +0.0% in the plane and −1.4% along its normal", "values": {"work_of_separation_J_per_m2": 3.13, "shortest_distance_across_A": 2.02, "contact_potential_eV": 1.48}, "standard_errors": {"work_of_separation_J_per_m2": 0.05, "contact_potential_eV": 0.27, "shortest_distance_across_A": 0.02}, "definitions": {"work_of_separation_J_per_m2": "The energy to part the interface into two relaxed slabs, with the film still strained.", "shortest_distance_across_A": "The shortest distance between an atom of the substrate and one of the film.", "contact_potential_eV": "The film's work function less the substrate's, on the bare faces that join.", "standard_errors": "Rough allowances for tied endings, a field in a slab, charge in r²SCAN's bands or a semimetal's gap on the k-mesh. They aren't statistical, and leave out the method's own error."}, "search": ["the learned potential PET-MAD, with D3's dispersion, relaxed 30 placings of 3 pairs of endings, and has a work of separation of 2.89 J/m² for this one", "LuRh₂ ends, before relaxing and in one cell of its face, in Lu₂Rh₂, Rh₂ at 1.3 Å, Lu₂Rh₂ at 2.6 Å", "WN ends, before relaxing and in one cell of its face, in N, W at 0.8 Å, N at 2.5 Å"], "other_endings": ["in the same DFT with LuRh₂ ending in Rh₂, Lu₂Rh₂ at 1.3 Å, Rh₂ at 2.6 Å, which ranks 0.09 J/m² behind: contact potential +0.94 eV and work of separation 3.03 J/m², with a bare work function of 4.36 eV for LuRh₂ and N–Rh nearest across (its joined cell's furthest atom, of Rh, moved 0.57 Å)", "in the same DFT with LuRh₂ ending in Rh, Lu₂Rh₂ at 1.3 Å, Rh₂ at 2.6 Å (the cut goes through a plane of Rh₂, and leaves it partly filled, with Rh), which ranks 0.26 J/m² behind: contact potential +1.14 eV and work of separation 2.82 J/m², with a bare work function of 4.16 eV for LuRh₂ and N–Rh nearest across (its joined cell's furthest atom, of Rh, moved 0.86 Å)", "another pair of endings ties with the first, in this ranking or in the potential's alone, so its values could have come first"], "bonding": "shortest distance across 2.02 Å (N–Rh, the film's atom first); contacts within 1.17 times their covalent radii and 0.7 Å of both atoms' shortest: N–Rh 5.2 per nm² at 2.02–2.21 Å, N–Lu 7.8 per nm² at 2.16–2.43 Å, W–Rh 3.9 per nm² at 2.68–2.75 Å", "structure": {"cell_A": [[5.225, 7.389, 0.0], [-5.225, 7.389, 0.0], [0.0, 0.0, 38.4]], "symbols": "Rh Rh Lu Lu Rh Rh Rh Rh Lu Lu Rh Rh Rh Rh Lu Lu Rh Rh Rh Rh Lu Lu Rh Rh Rh Rh Lu Lu Rh Rh Rh Rh Lu Lu Rh Rh Rh Rh Lu Lu Rh Rh Rh Rh Lu Lu Rh Rh Rh Rh Lu Lu Rh Rh Rh Rh Lu Lu Rh Rh W N W N W N W N W N W N W N W N W N W N W N W N W N W N W N W N W N W N W N W N W N W N W N W N W N W N W N W N W N W N W N W N W N W N W N W N W N W N W N W N W N W N W N W N W N", "substrate_atoms": 60, "positions_from_the_learned_potential_A": [[-2.61, 10.42, 7.28], [0.0, 6.2, 7.28], [2.62, 5.62, 8.3], [0.0, 3.6, 8.29], [-3.92, 8.31, 8.49], [-1.31, 8.31, 8.49], [0.0, 6.46, 9.78], [-2.61, 10.16, 9.78], [0.0, 1.85, 11.01], [-2.61, 7.38, 11.01], [-1.31, 12.01, 11.06], [1.31, 4.62, 11.07], [-2.61, 10.16, 12.37], [0.0, 6.47, 12.37], [2.61, 5.54, 13.68], [0.0, 3.69, 13.68], [-3.92, 8.31, 13.68], [-1.31, 8.31, 13.68], [0.0, 6.45, 15.0], [-2.61, 10.17, 15.0], [0.01, 1.84, 16.25], [-2.62, 7.45, 16.22], [-1.32, 12.03, 16.31], [1.31, 4.62, 16.35], [-2.56, 10.05, 17.57], [-0.06, 6.58, 17.57], [2.63, 5.63, 18.82], [-0.02, 3.61, 18.82], [-3.96, 8.38, 18.96], [-1.3, 8.32, 19.16], [2.61, 10.42, 7.28], [0.0, 13.59, 7.28], [-2.61, 5.62, 8.3], [0.0, 10.99, 8.29], [1.31, 8.31, 8.49], [3.92, 8.31, 8.49], [0.0, 13.85, 9.78], [2.62, 10.16, 9.78], [0.0, 9.24, 11.01], [2.61, 7.38, 11.01], [-1.31, 4.62, 11.06], [1.31, 12.01, 11.07], [2.61, 10.16, 12.37], [0.0, 13.86, 12.37], [-2.61, 5.54, 13.68], [0.0, 11.08, 13.68], [1.31, 8.31, 13.68], [3.92, 8.31, 13.68], [-0.01, 13.89, 15.03], [2.62, 10.13, 15.03], [0.0, 9.18, 16.23], [2.6, 7.4, 16.25], [-1.3, 4.6, 16.31], [1.31, 12.01, 16.24], [2.54, 10.16, 17.64], [0.07, 13.86, 17.64], [-2.61, 5.68, 18.71], [-0.01, 10.95, 18.71], [1.35, 8.24, 18.95], [3.92, 8.32, 18.71], [3.91, 8.33, 31.12], [3.62, 6.28, 30.46], [2.75, 7.5, 28.81], [2.45, 5.45, 27.97], [3.91, 8.33, 26.36], [3.61, 6.27, 25.55], [2.74, 7.5, 23.91], [2.43, 5.44, 23.15], [3.91, 8.31, 21.46], [3.59, 6.22, 20.81], [0.42, 13.26, 31.12], [0.13, 11.2, 30.46], [-0.74, 12.43, 28.81], [-1.03, 10.38, 27.97], [0.42, 13.25, 26.36], [0.13, 11.2, 25.55], [-0.74, 12.43, 23.92], [-0.99, 10.34, 23.18], [0.41, 13.25, 21.54], [0.15, 11.2, 20.86], [2.16, 10.79, 31.12], [1.87, 8.74, 30.46], [1.01, 9.97, 28.81], [0.71, 7.92, 27.97], [2.16, 10.79, 26.36], [1.87, 8.74, 25.55], [1.02, 9.98, 23.94], [0.7, 7.93, 23.18], [2.19, 10.77, 21.54], [1.88, 8.75, 20.86], [1.58, 6.69, 31.12], [1.29, 4.63, 30.46], [0.43, 5.86, 28.81], [0.13, 3.81, 27.97], [1.58, 6.68, 26.36], [1.29, 4.63, 25.55], [0.42, 5.87, 23.93], [0.16, 3.81, 23.15], [1.57, 6.69, 21.52], [1.3, 4.62, 20.66], [-1.9, 11.61, 31.12], [-2.19, 9.56, 30.46], [2.17, 3.4, 28.81], [-3.35, 8.74, 27.97], [-1.9, 11.61, 26.36], [-2.19, 9.56, 25.55], [2.17, 3.39, 23.93], [-3.34, 8.71, 23.18], [-1.89, 11.59, 21.55], [-2.13, 9.54, 20.86], [-0.16, 9.15, 31.12], [-0.45, 7.1, 30.46], [-1.32, 8.33, 28.81], [-1.61, 6.27, 27.97], [-0.16, 9.15, 26.36], [-0.45, 7.09, 25.55], [-1.32, 8.32, 23.95], [-1.64, 6.3, 23.18], [-0.16, 9.12, 21.55], [-0.49, 7.09, 20.86], [1.0, 2.58, 31.12], [-4.51, 7.92, 30.46], [-0.16, 1.76, 28.81], [4.78, 7.1, 27.97], [1.0, 2.58, 26.36], [-4.52, 7.92, 25.55], [-0.15, 1.75, 23.91], [4.75, 7.1, 23.14], [1.03, 2.55, 21.53], [-4.5, 7.88, 20.86], [-2.48, 7.51, 31.12], [-2.77, 5.45, 30.46], [-3.64, 6.68, 28.81], [1.29, 12.02, 27.97], [-2.48, 7.51, 26.36], [-2.77, 5.45, 25.55], [-3.66, 6.66, 23.94], [1.3, 12.01, 23.17], [-2.46, 7.51, 21.55], [-2.76, 5.43, 20.86], [-0.74, 5.05, 31.12], [-1.03, 2.99, 30.46], [-1.9, 4.22, 28.81], [3.03, 9.56, 27.97], [-0.74, 5.04, 26.36], [-1.03, 2.99, 25.55], [-1.89, 4.21, 23.92], [3.06, 9.54, 23.15], [-0.73, 5.04, 21.55], [-0.98, 3.03, 20.82]], "relaxed_positions_A": [[-2.61, 10.42, 7.28], [0.0, 6.2, 7.28], [2.62, 5.62, 8.3], [0.0, 3.6, 8.29], [-3.92, 8.31, 8.49], [-1.31, 8.31, 8.49], [0.0, 6.46, 9.78], [-2.61, 10.16, 9.78], [0.0, 1.85, 11.01], [-2.61, 7.38, 11.01], [-1.31, 12.01, 11.06], [1.31, 4.62, 11.07], [-2.61, 10.16, 12.37], [0.0, 6.47, 12.37], [2.61, 5.54, 13.68], [0.0, 3.69, 13.68], [-3.92, 8.31, 13.68], [-1.31, 8.31, 13.68], [0.01, 6.43, 14.98], [-2.62, 10.2, 14.98], [0.02, 1.85, 16.23], [-2.61, 7.43, 16.21], [-1.32, 12.02, 16.35], [1.31, 4.62, 16.37], [-2.59, 10.01, 17.56], [-0.02, 6.61, 17.56], [2.6, 5.65, 18.85], [0.01, 3.59, 18.85], [-3.96, 8.3, 18.94], [-1.31, 8.32, 19.17], [2.61, 10.42, 7.28], [0.0, 13.59, 7.28], [-2.61, 5.62, 8.3], [0.0, 10.99, 8.29], [1.31, 8.31, 8.49], [3.92, 8.31, 8.49], [0.0, 13.85, 9.78], [2.62, 10.16, 9.78], [0.0, 9.24, 11.01], [2.61, 7.38, 11.01], [-1.31, 4.62, 11.06], [1.31, 12.01, 11.07], [2.61, 10.16, 12.37], [0.0, 13.86, 12.37], [-2.61, 5.54, 13.68], [0.0, 11.08, 13.68], [1.31, 8.31, 13.68], [3.92, 8.31, 13.68], [-0.01, 13.84, 14.98], [2.62, 10.18, 14.98], [-0.01, 9.2, 16.21], [2.6, 7.39, 16.23], [-1.29, 4.61, 16.35], [1.31, 12.01, 16.28], [2.56, 10.09, 17.55], [0.04, 13.93, 17.55], [-2.58, 5.68, 18.71], [-0.03, 10.95, 18.71], [1.35, 8.33, 18.94], [3.92, 8.32, 18.74], [3.92, 8.32, 31.12], [3.63, 6.27, 30.46], [2.76, 7.5, 28.82], [2.46, 5.44, 27.98], [3.92, 8.32, 26.37], [3.62, 6.26, 25.56], [2.72, 7.49, 23.93], [2.41, 5.45, 23.16], [3.92, 8.32, 21.42], [3.56, 6.23, 20.81], [0.43, 13.25, 31.12], [0.14, 11.19, 30.46], [-0.73, 12.42, 28.82], [-1.02, 10.37, 27.98], [0.43, 13.24, 26.37], [0.14, 11.19, 25.56], [-0.74, 12.43, 23.9], [-0.93, 10.29, 23.18], [0.4, 13.24, 21.58], [0.17, 11.19, 20.84], [2.17, 10.78, 31.12], [1.88, 8.73, 30.46], [1.02, 9.96, 28.82], [0.72, 7.91, 27.98], [2.17, 10.78, 26.37], [1.88, 8.73, 25.56], [1.06, 9.98, 23.96], [0.67, 7.98, 23.19], [2.2, 10.78, 21.57], [1.88, 8.74, 20.84], [1.59, 6.68, 31.12], [1.3, 4.62, 30.46], [0.44, 5.85, 28.82], [0.14, 3.8, 27.98], [1.59, 6.68, 26.37], [1.3, 4.62, 25.56], [0.41, 5.86, 23.92], [0.19, 3.8, 23.17], [1.57, 6.68, 21.55], [1.3, 4.62, 20.62], [-1.89, 11.61, 31.12], [-2.18, 9.55, 30.46], [2.18, 3.39, 28.82], [-3.34, 8.73, 27.98], [-1.89, 11.6, 26.37], [-2.18, 9.55, 25.56], [2.19, 3.39, 23.92], [-3.29, 8.66, 23.19], [-1.88, 11.58, 21.55], [-2.11, 9.53, 20.83], [-0.15, 9.14, 31.12], [-0.44, 7.09, 30.46], [-1.31, 8.32, 28.82], [-1.6, 6.27, 27.98], [-0.15, 9.14, 26.37], [-0.44, 7.09, 25.56], [-1.31, 8.32, 23.98], [-1.69, 6.34, 23.18], [-0.14, 9.12, 21.52], [-0.51, 7.1, 20.83], [1.01, 2.57, 31.12], [-4.5, 7.91, 30.46], [-0.14, 1.75, 28.82], [4.79, 7.09, 27.98], [1.01, 2.57, 26.37], [-4.51, 7.91, 25.56], [-0.12, 1.76, 23.93], [4.71, 7.16, 23.13], [1.03, 2.56, 21.55], [-4.5, 7.9, 20.84], [-2.47, 7.5, 31.12], [-2.76, 5.45, 30.46], [-3.63, 6.67, 28.82], [1.3, 12.01, 27.98], [-2.47, 7.5, 26.37], [-2.76, 5.44, 25.56], [-3.68, 6.65, 23.96], [1.3, 12.01, 23.2], [-2.48, 7.51, 21.52], [-2.79, 5.44, 20.84], [-0.73, 5.04, 31.12], [-1.02, 2.98, 30.46], [-1.89, 4.21, 28.82], [3.04, 9.55, 27.98], [-0.73, 5.03, 26.37], [-1.02, 2.98, 25.56], [-1.88, 4.21, 23.9], [3.12, 9.48, 23.13], [-0.74, 5.05, 21.55], [-0.95, 3.01, 20.8]], "largest_force_eV_per_A": 0.057}, "run_times": ["structure search with the learned potential PET-MAD and D3 (150 atoms): 346 s on 16 vCPUs (AMD EPYC).", "r²SCAN+rVV10 relaxation of a slab in our DFT code, 6 runs (60 to 150 atoms): 119 to 4,327 s each on 16 vCPUs (AMD EPYC, Intel Xeon).", "r²SCAN+rVV10 single point of a slab in our DFT code, 6 runs (60 to 150 atoms): 188 to 2,485 s each on 16 vCPUs (AMD EPYC, Intel Xeon).", "r²SCAN+rVV10 relaxation of a slab in our DFT code (90 atoms): 86 s on 16 vCPUs (Intel Xeon).", "r²SCAN+rVV10 single point of a slab in our DFT code (90 atoms): 108 s on 16 vCPUs (Intel Xeon)."]}